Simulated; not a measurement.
{"formula": "Sr2EuTeO6", "space_group": "P2_1/c", "property": "electric field gradients and quadrupole couplings", "method": {"name": "r²SCAN", "program": "dft", "known_error": "In our tests on 74 crystals, none a known magnet or with a U, 83 quadrupole couplings lay typically 10% from the measured ones, but small ones can be far off, and in four salts with nearly degenerate d orbitals Fe's Mössbauer splittings were mostly 1.6 to 3 times too large."}, "notes": ["The gradients are for atoms at rest. Vzz is the tensor's principal value of largest size. A coupling is the size of eQVzz/h, for the isotope's tabulated quadrupole moment Q (Stone, IAEA, INDC(NDS)-0833, 2021). A site's number counts its element's sites in the structure's order.", "Spin–orbit coupling is left out, which can move the gradients at and beside Eu and Te. In our tests it moved some heavy elements' by next to nothing, and Bi's in Bi₂Se₃ by over half.", "We haven't compared a gradient at Eu with measurement, so the known error doesn't cover it.", "The gradients are those of the magnetic state, whose order, uneven filling of the orbitals or slight distortion can give a site a gradient or an asymmetry that the structure's symmetry forbids. Where it makes a site's atoms differ, the largest is given. An NQR line leaves out the hyperfine field of that order, which would split it.", "The remaining notes are on the crystal's structure and ground state.", "r²SCAN can make the volume of a compound of divalent Eu 5% too small.", "r²SCAN can choose the wrong magnetic order in a metal."], "caution": "Some of these results are doubtful; see the notes after them.", "structure": {"cell": {"a": 5.876, "b": 6.031, "c": 10.217, "beta": 124.85}, "sites": [["Sr", "4e", 0.2609, 0.0453, 0.7487], ["Eu", "2a", 0, 0, 0], ["Te", "2d", 0.5, 0, 0.5], ["O", "4e", 0.1835, 0.0372, 0.2771], ["O", "4e", 0.2757, 0.6832, 0.0441], ["O", "4e", 0.3793, 0.2335, 0.0563]], "relaxed_in": "r²SCAN", "starting_structure": "a guess, made by putting other elements into another crystal's structure, and relaxing or resizing it with learned potentials"}, "values": {"sites": {"Sr": {"Vzz_1e21_V_per_m2": -5.04, "asymmetry": 0.16, "isotope": "87Sr", "quadrupole_coupling_size_MHz": 37.2, "highest_NQR_line_MHz": 6.19}, "Eu": {"Vzz_1e21_V_per_m2": -3.52, "asymmetry": 0.87, "isotope": "151Eu", "quadrupole_coupling_size_MHz": 76.9, "highest_NQR_line_MHz": 20.8}, "Te": {"Vzz_1e21_V_per_m2": -0.88, "asymmetry": 0.79}, "O1": {"Vzz_1e21_V_per_m2": 10.0, "asymmetry": 0.07, "Vzz_axis": "towards a neighbouring Te", "isotope": "17O", "quadrupole_coupling_size_MHz": 6.2, "highest_NQR_line_MHz": 1.86}, "O2": {"Vzz_1e21_V_per_m2": 9.71, "asymmetry": 0.19, "Vzz_axis": "towards a neighbouring Te", "isotope": "17O", "quadrupole_coupling_size_MHz": 6.01, "highest_NQR_line_MHz": 1.79}, "O3": {"Vzz_1e21_V_per_m2": 9.9, "asymmetry": 0.21, "Vzz_axis": "towards a neighbouring Te", "isotope": "17O", "quadrupole_coupling_size_MHz": 6.13, "highest_NQR_line_MHz": 1.82}}}, "ground_state": {"method": "r²SCAN", "program": "dft", "energy_above_hull_meV_per_atom": 62, "magnetic_order": "ferromagnetic", "kind_of_order_is_decided_in_this_method": false}, "notes_on_the_results": {"notes": ["By Löwdin's projections, O1's p orbital along the axis of Vzz holds 1.49 electrons, and the two across it 1.76 each on average; O2's p orbital along the axis of Vzz holds 1.50 electrons, and the two across it 1.76 each on average; O3's p orbital along the axis of Vzz holds 1.50 electrons, and the two across it 1.76 each on average. These counts move charge from anions to cations, so they compare only between sites with like neighbours, and to about 0.03 electron. In our tests such counts followed large changes of a gradient, but not always those of about 10%.", "At Sr, Eu and Te, a coarser mesh of k-points may change the gradient by up to a quarter, or by 0.04 × 10²¹ V/m² where it is small.", "Where the asymmetry is near 1, Vzz's sign and axis say little.", "The remaining notes are on the crystal's structure and ground state.", "The magnetic order is undecided, since the lowest states are too close to rank with confidence.", "r²SCAN puts europium's filled 4f states too high, which often closes a gap, and then makes its magnetic order unreliable. In that functional the crystal's electrons nearly fill whole bands, so the real one may well be a semiconductor.", "Spin–orbit coupling takes the ground state's density of states at the Fermi level from 0.10 to 0.03 per eV per atom."]}, "run_times": {"this_property": ["r²SCAN single point with electric field gradients, 2 runs (20 atoms, spin-polarised): 1.9 min (294 k-points) and 3.8 min (640 k-points) on 16 vCPUs (Intel Xeon).", "r²SCAN single point (20 atoms, 288 k-points, spin-polarised): 2.5 min on 16 vCPUs (Intel Xeon).", "Together these used 2.2 vCPU-hours."]}}